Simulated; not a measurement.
{"material": "amorphous Hf₅₆Sc₄₄ oxide", "nominal_atomic_percent": {"Hf": 20.14, "O": 64.03, "Sc": 15.83}, "how_its_cells_were_made": "The learned potential PET-MAD-S 1.6 cooled 6 melts of about 101 atoms (starting temperature 3900 to 4500 K) at 86 to 300 K/ps, with its pressure corrected to DFT's, to 45% of their starting temperature, and then to 300 K in a few ps. VASP, in r²SCAN+rVV10 without spin, then relaxed each glass's atoms and volume at 0 K. Springs kept the hot anions from pairing. So fast a quench leaves more disorder than a real glass has, and the composition may really crystallise or unmix.", "cell": "Number 4 of 6. One cell's values scatter about the glass's.", "atoms_in_the_cell": {"Hf": 20, "O": 64, "Sc": 16}, "structure": {"method": "A learned potential's quench, last relaxed in r²SCAN+rVV10 by our DFT code.", "cubic_cell_side_angstrom": 10.667, "positions_angstrom": {"Hf": [[9.56, 6.73, 6.1], [6.26, 7.63, 3.43], [5.49, 1.49, 5.78], [3.02, 7.56, 1.97], [7.56, 2.8, 0.09], [2.64, 2.03, 8.41], [10.22, 1.28, 2.75], [5.58, 5.39, 0.71], [7.02, 9.4, 7.45], [9.68, 8.04, 2.61], [7.65, 6.39, 9.07], [1.57, 0.66, 5.72], [8.65, 4.81, 2.83], [0.03, 3.6, 5.28], [8.83, 10.19, 4.9], [8.72, 9.67, 10.2], [4.16, 9.86, 4.28], [6.97, 4.67, 5.72], [1.86, 7.7, 4.92], [0.33, 6.74, 0.07]], "O": [[2.84, 6.32, 6.14], [4.03, 2.72, 9.9], [8.42, 10.62, 8.38], [4.39, 4.12, 1.71], [9.08, 5.08, 4.89], [6.54, 1.93, 9.22], [0.94, 0.72, 1.38], [3.39, 0.95, 4.95], [5.37, 9.37, 2.71], [1.05, 2.93, 9.15], [2.25, 6.43, 3.46], [10.29, 5.93, 1.97], [9.1, 1.94, 1.14], [5.27, 5.07, 6.85], [10.51, 7.4, 4.4], [6.65, 4.54, 9.62], [5.49, 9.84, 8.92], [10.41, 10.32, 6.14], [5.58, 0.99, 3.81], [2.56, 9.04, 3.35], [1.02, 8.21, 9.39], [1.23, 5.49, 9.31], [8.34, 1.0, 3.55], [10.19, 3.5, 3.17], [8.33, 8.51, 6.07], [3.12, 0.34, 9.71], [4.52, 7.87, 4.64], [1.0, 8.26, 1.45], [6.52, 7.11, 10.58], [4.38, 1.45, 7.47], [5.0, 6.75, 2.12], [0.53, 7.81, 6.83], [6.07, 1.83, 1.28], [7.18, 10.34, 0.47], [9.43, 5.73, 9.74], [1.77, 4.16, 4.45], [4.76, 3.28, 4.96], [1.73, 0.2, 7.71], [6.66, 2.91, 6.81], [6.22, 7.52, 7.9], [10.54, 10.56, 9.87], [7.06, 3.88, 3.84], [2.61, 9.39, 5.85], [3.24, 4.01, 7.97], [0.27, 1.63, 4.57], [2.11, 5.99, 0.96], [1.3, 3.47, 0.98], [7.85, 9.06, 3.4], [3.61, 7.96, 8.04], [3.5, 8.68, 0.34], [9.33, 8.13, 0.63], [7.43, 0.5, 6.14], [10.23, 9.93, 3.31], [8.2, 5.59, 7.23], [0.28, 5.25, 6.72], [4.23, 5.81, 9.98], [7.36, 4.37, 1.33], [8.55, 8.25, 8.73], [8.0, 6.7, 2.8], [9.59, 2.93, 6.84], [9.1, 2.83, 9.41], [1.77, 2.54, 6.49], [5.26, 9.9, 6.2], [6.53, 6.51, 5.11]], "Sc": [[4.84, 7.91, 9.68], [0.14, 2.01, 10.64], [3.72, 9.95, 7.68], [3.17, 4.19, 5.92], [1.9, 6.77, 7.95], [5.4, 2.98, 2.98], [4.86, 6.98, 6.45], [2.66, 4.36, 10.36], [6.83, 0.13, 2.41], [5.12, 0.87, 10.2], [10.3, 4.27, 8.43], [1.69, 9.82, 0.16], [8.18, 1.87, 7.74], [0.09, 9.56, 7.96], [1.32, 4.75, 2.53], [5.26, 3.62, 8.39]]}}, "density": {"method": "The volume that VASP's r²SCAN+rVV10 gave after the learned potential's quench.", "known_error": "It was 4% from the measured density (root mean square) in 45 oxide glasses and dense films.", "g_per_cm3": 7.27}, "thermal_conductivity": {"method": "Calculated by the harmonic theory of Allen and Feldman, in r²SCAN+rVV10 without spin, by our plane-wave PAW DFT code. That relaxed the cell's atoms again at its volume, to 0.003 eV/Å, and found its force constants by perturbation theory, at 500 eV and Γ. They were interpolated to 4×4×4 wavevectors, with the long-ranged forces of the Born charges. A mode's diffusivity sums its couplings to the others by the heat flux, and we gave that sum's delta function a Gaussian's standard deviation of 1.2 meV, which is four spacings of the lower half of the modes. The modes have Bose–Einstein statistics, and the structure is frozen at every temperature. Anharmonicity, the long free paths of sound waves, any electrons' heat and a film's interfaces are left out.", "known_error": "It usually reads low, and it failed its check on films. For about 55 bulk oxide glasses at room temperature, it gave a median 0.8 of the measured value, and 0.65 to 1.1 for eight in ten. About a quarter of those were measured as diffusivities, which we multiplied by our own heat capacities. For 19 oxide and nitride films the median was 0.8 too, but that range was 0.5 to 1.6, and it predicted the changes between one laboratory's films no better than assuming none. In–Zn and In–Ga–Zn oxides read 0.45 to 0.75, and no oxide of Hf or Zr could be checked. Other temperatures are nearly unchecked, and the cold values can be much lower still, as Si₃N₄'s was at 100 K.", "at_300_k_w_per_m_k": 0.91, "along_x_y_and_z_at_300_k_w_per_m_k": [0.86, 0.9, 0.97], "by_temperature_w_per_m_k": {"100 K": 0.418, "150 K": 0.603, "200 K": 0.742, "250 K": 0.84, "300 K": 0.91, "400 K": 0.995, "500 K": 1.04, "600 K": 1.07}}, "dielectric_response": {"method": "Perturbation theory in r²SCAN+rVV10 by our DFT code, on a shifted 2×2×2 mesh, with the ions' part from the harmonic modes at Γ. One soft mode can dominate that part in a cell.", "known_error": "These weren't themselves checked against measurements. In 356 oxide cells both constants were a median 2% above those of a method in VASP, whose static constant erred by about 25% against measured oxides. That one was 1.6 to 1.8 times too high for five of nine films with much La or Zr, and only 0.4 to 0.6 of the four highest measured constants, those of Nb₂O₅, SrTa₂O₆, LaLuO₃ and a bismuth borate.", "electronic_dielectric_constant": 4.37, "static_dielectric_constant": 19.8, "mean_born_charges_e": {"Hf": 4.9, "O": -2.48, "Sc": 3.81}}, "notes_on_the_results": {"remarks": ["2 of the 6 melts showed Bragg peaks at first, and ended amorphous only when cooled again, faster."]}, "run_times": ["r²SCAN+rVV10 relaxation, perturbation theory with a field and Allen–Feldman sums in our DFT code (100 atoms): 717 s on 16 vCPUs (AMD EPYC)."]}